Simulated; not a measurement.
{"formula": "Pd2PtAu", "space_group": "R-3m", "property": "Mössbauer parameters", "of": {"nucleus": "197Au"}, "method": {"name": "r²SCAN", "program": "dft", "known_error": "Those of linear gold(I) were 11 to 38% too small, and those of square-planar gold(III) up to 1.9 mm/s off, most of all where the measured one is near zero. These runs use the DFT code's usual PAW data, as the ground state did."}, "notes": ["The hyperfine field rests on the calculated magnetic order, leaves out its orbital and dipolar parts, which can be as large, and isn't given as a value. It has hardly been tested at this nucleus, and may be several times off.", "Spin–orbit coupling is left out, which can move the gradients at and beside Pt and Au. In our tests it moved some heavy elements' by next to nothing, and Bi's in Bi₂Se₃ by over half.", "The gradients are those of the magnetic state, whose order, uneven filling of the orbitals or slight distortion can give a site a gradient or an asymmetry that the structure's symmetry forbids."], "caution": "The crystal's structure or ground state is in some doubt; see the notes after the results.", "values": {"sites": {"Au": {"isomer_shift_mm_per_s": null, "quadrupole_splitting_mm_per_s": 0.14, "Vzz_1e21_V_per_m2": 1.33, "asymmetry": 0, "Vzz_axis": "along c", "contact_hyperfine_field_T": null}}}, "structure": {"cell": {"a": 2.803, "c": 27.582}, "sites": [["Pd", "6c", 0, 0, 0.2516], ["Pt", "3a", 0, 0, 0], ["Au", "3b", 0, 0, 0.5]], "relaxed_in": "r²SCAN", "starting_structure": "a calculated one from the Alexandria database"}, "ground_state": {"method": "r²SCAN", "program": "dft", "energy_above_hull_meV_per_atom": 38, "magnetic_order": "ferromagnetic", "kind_of_order_is_decided_in_this_method": false}, "notes_on_the_results": {"notes": ["The parameters are for atoms at rest. Velocities are for the γ ray of 77.3 keV. The splitting has the sign of eQVzz, for the ground level's tabulated quadrupole moment Q of +547 mb (Stone, IAEA, INDC(NDS)-0833, 2021).", "At Au the isomer shift comes out as +0.10 mm/s.", "At Au the calculation gives a contact hyperfine field of −11.2 T, counted as positive along the crystal's net spin moment.", "By Löwdin's projections in the DFT code, Au's d orbitals hold 9.73 electrons, and dxy + dx²−y² − (dxz + dyz)/2 − dz² is 0.00, with z along the axis of Vzz. These counts move charge from anions to cations, so they compare only between sites with like neighbours, and to about 0.03 electron. A positive imbalance makes Vzz more positive, but uneven p orbitals, which aren't counted, often outweigh it.", "The isomer shift is against a source in Pt, from the density at the nucleus by a straight line that is fitted to the measured shifts of 12 sites. It misses those by nearly a fifth of their range, so the shift isn't given as a value.", "The remaining notes are on the crystal's structure and ground state.", "The magnetic order is undecided, since the lowest states are too close to rank with confidence. DFT often gives a metal weak moments that the real one lacks, so this one's may not be real.", "The moments vanish in a run with spin–orbit coupling, so the magnetic order that is given may exist only without it."]}, "run_times": {"this_property": ["r²SCAN single point with electric field gradients (4 atoms, 16,000 k-points, spin-polarised): 50 s on 16 vCPUs (Intel Xeon).", "r²SCAN single point with electric field gradients on a coarser k-mesh as a check (4 atoms, 6,912 k-points, spin-polarised): 78 s on 16 vCPUs (Intel Xeon).", "r²SCAN single point (4 atoms, 3,456 k-points, spin-polarised): 26 s on 16 vCPUs (AMD EPYC).", "Together these used 41 vCPU-minutes."]}}